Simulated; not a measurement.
{"material": "Ge/Si₀.₃₇₅Ge₀.₆₂₅ on Si₀.₂₅Ge₀.₇₅(001)", "family": "junctions of silicon, germanium and tin", "design": {"substrate": "Si0.25Ge0.75", "face": "001", "first": "Ge", "second": "Si0.375Ge0.625"}, "junction": "Ge/Si₀.₃₇₅Ge₀.₆₂₅ on Si₀.₂₅Ge₀.₇₅(001)", "substrate": "Si0.25Ge0.75", "face": "001", "method": "VASP. Each layer is strained to the substrate's lattice and relaxed in r²SCAN+rVV10. Its band edges are HSE06's, plus the shift that spin–orbit coupling gives the valence edge in r²SCAN. A superlattice of the two, relaxed in r²SCAN, lines them up. An alloy's conduction edge is the centre of its lowest unfolded valley. Its valence edge comes from the centre of its cell's three top levels, split again by the standard three-band formula, with its parents' calculated splitting under this strain and the cell's own strength of spin–orbit coupling.", "check_against_measurements": {"summary": "Against 19 measured junctions on (001), the barrier for holes missed by 0.10 eV on average, which passed narrowly. Most were measured by only one laboratory each, 17 have pure silicon as one side, and only three differ in tin, by up to 10%. The four barriers for electrons all join silicon to alloys with at most 35% germanium, so those in germanium-rich or tin alloys are unchecked, as are junctions of germanium with its tin alloys, the (110) face and the gaps.", "properties": {"barrier for holes": {"bar": "met", "least_change_taken_as_resolved": "0.2 eV"}, "barrier for electrons": {"bar": "missed, with only four measured junctions against the six needed, though those were 0.05 eV off on average", "least_change_taken_as_resolved": "0.2 eV"}}}, "limits": "The atoms are at rest and the interfaces abrupt. Each layer is taken as coherent and uniform, whether or not it could be grown so. This method's gaps are mostly too small, by up to about 0.3 eV in cubic III–V compounds, 0.5 in cubic II–VI ones and 0.9 in ZnO, so it can close a narrow gap that is really open. Against the centre of the top levels in cells of 256 atoms, in r²SCAN without spin–orbit coupling, an alloy's valence edge was mostly within 0.04 eV, but up to 0.12 too low in alloys of very unlike anions, whose highest, partly localised level lay up to 0.18 above it. The small cell also mixes the valleys, so the conduction edge can lie 0.3 eV above the cell's lowest level, and is then uncertain by about 0.1.", "definition": "A barrier is the step in energy that a carrier meets in passing from the first layer into the second, as the mean of the superlattice's two interfaces. For electrons it is the second layer's conduction edge less the first's, and for holes the first layer's valence edge less the second's.", "barriers_eV": {"HSE06": {"electrons": -0.172, "holes": 0.291}, "HSE06 with spin–orbit coupling": {"electrons": -0.172, "holes": 0.337}}, "alignment_as_calculated": "of type II, with electrons in the second layer and holes in the first, whose edges lie 0.53 eV apart, though its smaller barrier is near enough to zero for the method's error to change the type", "first_layer": {"material": "Ge", "cell": "four atoms", "unstrained_a_by_Vegards_law_A": 5.65, "mean_strain_in_plane_percent": -0.96, "strain_along_growth_axis_percent": 0.76, "mean_tensile_stress_in_plane_GPa": -1.5, "mean_bond_lengths_A": {"Ge–Ge": 2.437}, "band_gap_eV": {"HSE06": 0.8, "HSE06 with spin–orbit coupling": 0.704}, "HSE06_valleys_above_conduction_edge_eV": {"L": [0.0, 0.0, 0.0, 0.0], "Δ": [0.13, 0.13, 0.3], "Γ": [0.17], "X": [0.34, 0.34, 0.48]}, "r2SCAN_splitting_of_top_two_valence_bands_eV": 0.078, "structure_before_relaxing": {"cell_A": [[3.957, 0.0, 0.0], [0.0, 3.957, 0.0], [0.0, 0.0, 5.701]], "symbols": ["Ge", "Ge", "Ge", "Ge"], "positions_A": [[0.0, 0.0, 0.713], [1.978, 0.0, 2.138], [1.978, 1.978, 3.563], [0.0, 1.978, 4.989]]}, "structure_after_relaxing": {"cell_A": [[3.957, 0.0, 0.0], [0.0, 3.957, 0.0], [0.0, 0.0, 5.693]], "symbols": ["Ge", "Ge", "Ge", "Ge"], "positions_A": [[0.0, -0.0, 0.712], [1.978, 0.0, 2.135], [1.978, 1.978, 3.558], [-0.0, 1.978, 4.981]]}}, "second_layer": {"material": "Si0.375Ge0.625", "cell": "one special quasirandom structure of 32 atoms", "unstrained_a_by_Vegards_law_A": 5.568, "mean_strain_in_plane_percent": 0.5, "strain_along_growth_axis_percent": -0.59, "mean_tensile_stress_in_plane_GPa": 1.0, "mean_bond_lengths_A": {"Ge–Ge": 2.445, "Si–Ge": 2.403, "Si–Si": 2.371}, "band_gap_eV": {"HSE06": 0.919, "HSE06 with spin–orbit coupling": 0.869}, "HSE06_valleys_above_conduction_edge_eV": {"Δ": [0.14, 0.14, 0.0], "X": [0.24, 0.25, 0.11], "L": [0.31, 0.28, 0.31, 0.32], "Γ": [1.07]}, "splitting_of_top_two_valence_bands_from_its_parents_under_this_strain_eV": 0.048, "small_cells_own_highest_level_above_the_valence_edge_eV": 0.0, "structure_before_relaxing": {"cell_A": [[7.914, 0.0, 0.0], [0.0, 7.914, 0.0], [0.0, 0.0, 11.084]], "symbols": ["Si", "Ge", "Ge", "Ge", "Ge", "Ge", "Si", "Ge", "Si", "Ge", "Si", "Ge", "Ge", "Ge", "Ge", "Ge", "Si", "Si", "Si", "Ge", "Ge", "Ge", "Ge", "Si", "Si", "Ge", "Ge", "Si", "Ge", "Si", "Ge", "Si"], "positions_A": [[0.0, 0.0, 0.693], [1.978, 0.0, 2.078], [1.978, 1.978, 3.464], [0.0, 1.978, 4.849], [0.0, 0.0, 6.235], [1.978, 0.0, 7.62], [1.978, 1.978, 9.005], [0.0, 1.978, 10.391], [0.0, 3.957, 0.693], [1.978, 3.957, 2.078], [1.978, 5.935, 3.464], [0.0, 5.935, 4.849], [0.0, 3.957, 6.235], [1.978, 3.957, 7.62], [1.978, 5.935, 9.005], [0.0, 5.935, 10.391], [3.957, 0.0, 0.693], [5.935, 0.0, 2.078], [5.935, 1.978, 3.464], [3.957, 1.978, 4.849], [3.957, 0.0, 6.235], [5.935, 0.0, 7.62], [5.935, 1.978, 9.005], [3.957, 1.978, 10.391], [3.957, 3.957, 0.693], [5.935, 3.957, 2.078], [5.935, 5.935, 3.464], [3.957, 5.935, 4.849], [3.957, 3.957, 6.235], [5.935, 3.957, 7.62], [5.935, 5.935, 9.005], [3.957, 5.935, 10.391]]}, "structure_after_relaxing": {"cell_A": [[7.914, 0.0, 0.0], [0.0, 7.914, 0.0], [0.0, 0.0, 11.071]], "symbols": ["Si", "Ge", "Ge", "Ge", "Ge", "Ge", "Si", "Ge", "Si", "Ge", "Si", "Ge", "Ge", "Ge", "Ge", "Ge", "Si", "Si", "Si", "Ge", "Ge", "Ge", "Ge", "Si", "Si", "Ge", "Ge", "Si", "Ge", "Si", "Ge", "Si"], "positions_A": [[-0.025, 0.001, 0.719], [1.99, -0.031, 2.048], [1.982, 1.982, 3.437], [-0.036, 1.978, 4.811], [0.004, 0.003, 6.235], [1.992, 0.027, 7.647], [2.01, 1.976, 9.04], [0.024, 1.979, 10.406], [0.003, 3.957, 0.704], [1.99, 3.989, 2.048], [2.008, 5.932, 3.458], [0.024, 5.934, 4.817], [-0.027, 3.953, 6.252], [1.992, 3.93, 7.645], [2.005, 5.938, 9.048], [-0.014, 5.936, 10.431], [3.982, 0.004, 0.67], [5.925, 0.025, 2.042], [5.931, 1.953, 3.408], [3.992, 1.978, 4.809], [3.952, -0.025, 6.197], [5.922, -0.008, 7.623], [5.904, 2.007, 9.011], [3.936, 1.98, 10.405], [3.953, 3.954, 0.656], [5.924, 3.93, 2.041], [5.906, 5.962, 3.43], [3.936, 5.934, 4.814], [3.984, 3.981, 6.214], [5.922, 3.965, 7.621], [5.907, 5.907, 9.018], [3.968, 5.935, 10.428]]}}, "superlattice_before_relaxing": {"cell_A": [[7.914, 0.0, 0.0], [0.0, 7.914, 0.0], [0.0, 0.0, 33.685]], "symbols": ["Ge", "Ge", "Ge", "Ge", "Ge", "Ge", "Ge", "Ge", "Ge", "Ge", "Ge", "Ge", "Ge", "Ge", "Ge", "Ge", "Ge", "Ge", "Ge", "Ge", "Ge", "Ge", "Ge", "Ge", "Ge", "Ge", "Ge", "Ge", "Ge", "Ge", "Ge", "Ge", "Ge", "Ge", "Ge", "Ge", "Ge", "Ge", "Ge", "Ge", "Ge", "Ge", "Ge", "Ge", "Ge", "Ge", "Ge", "Ge", "Si", "Ge", "Ge", "Ge", "Ge", "Ge", "Si", "Ge", "Si", "Ge", "Si", "Ge", "Ge", "Ge", "Ge", "Ge", "Si", "Si", "Si", "Ge", "Ge", "Ge", "Ge", "Si", "Si", "Ge", "Ge", "Si", "Ge", "Si", "Ge", "Si", "Si", "Ge", "Ge", "Ge", "Si", "Ge", "Si", "Ge", "Si", "Si", "Si", "Ge", "Si", "Ge", "Ge", "Si"], "positions_A": [[0.0, 0.0, 0.712], [1.978, 0.0, 2.135], [1.978, 1.978, 3.558], [0.0, 1.978, 4.981], [0.0, 0.0, 6.404], [1.978, 0.0, 7.828], [1.978, 1.978, 9.251], [0.0, 1.978, 10.674], [0.0, 0.0, 12.097], [1.978, 0.0, 13.52], [1.978, 1.978, 14.944], [0.0, 1.978, 16.367], [0.0, 3.957, 0.712], [1.978, 3.957, 2.135], [1.978, 5.935, 3.558], [0.0, 5.935, 4.981], [0.0, 3.957, 6.404], [1.978, 3.957, 7.828], [1.978, 5.935, 9.251], [0.0, 5.935, 10.674], [0.0, 3.957, 12.097], [1.978, 3.957, 13.52], [1.978, 5.935, 14.944], [0.0, 5.935, 16.367], [3.957, 0.0, 0.712], [5.935, 0.0, 2.135], [5.935, 1.978, 3.558], [3.957, 1.978, 4.981], [3.957, 0.0, 6.404], [5.935, 0.0, 7.828], [5.935, 1.978, 9.251], [3.957, 1.978, 10.674], [3.957, 0.0, 12.097], [5.935, 0.0, 13.52], [5.935, 1.978, 14.944], [3.957, 1.978, 16.367], [3.957, 3.957, 0.712], [5.935, 3.957, 2.135], [5.935, 5.935, 3.558], [3.957, 5.935, 4.981], [3.957, 3.957, 6.404], [5.935, 3.957, 7.828], [5.935, 5.935, 9.251], [3.957, 5.935, 10.674], [3.957, 3.957, 12.097], [5.935, 3.957, 13.52], [5.935, 5.935, 14.944], [3.957, 5.935, 16.367], [7.889, 0.001, 17.797], [1.99, 7.883, 19.127], [1.982, 1.982, 20.515], [7.878, 1.978, 21.889], [0.004, 0.003, 23.313], [1.992, 0.027, 24.725], [2.01, 1.976, 26.118], [0.024, 1.979, 27.484], [0.003, 3.957, 17.783], [1.99, 3.989, 19.126], [2.008, 5.932, 20.536], [0.024, 5.934, 21.895], [7.887, 3.953, 23.33], [1.992, 3.93, 24.724], [2.005, 5.938, 26.127], [7.9, 5.936, 27.509], [3.982, 0.004, 17.749], [5.925, 0.025, 19.12], [5.931, 1.953, 20.486], [3.992, 1.978, 21.887], [3.952, 7.889, 23.275], [5.922, 7.906, 24.701], [5.904, 2.007, 26.089], [3.936, 1.98, 27.484], [3.953, 3.954, 17.734], [5.924, 3.93, 19.12], [5.906, 5.962, 20.508], [3.936, 5.934, 21.892], [3.984, 3.981, 23.292], [5.922, 3.965, 24.7], [5.907, 5.907, 26.096], [3.968, 5.935, 27.506], [7.889, 0.001, 28.868], [1.99, 7.883, 30.197], [1.982, 1.982, 31.586], [7.878, 1.978, 32.96], [0.003, 3.957, 28.854], [1.99, 3.989, 30.197], [2.008, 5.932, 31.607], [0.024, 5.934, 32.966], [3.982, 0.004, 28.819], [5.925, 0.025, 30.191], [5.931, 1.953, 31.557], [3.992, 1.978, 32.958], [3.953, 3.954, 28.805], [5.924, 3.93, 30.191], [5.906, 5.962, 31.579], [3.936, 5.934, 32.963]]}, "superlattice_after_relaxing": {"cell_A": [[7.914, 0.0, 0.0], [0.0, 7.914, 0.0], [0.0, 0.0, 33.685]], "symbols": ["Ge", "Ge", "Ge", "Ge", "Ge", "Ge", "Ge", "Ge", "Ge", "Ge", "Ge", "Ge", "Ge", "Ge", "Ge", "Ge", "Ge", "Ge", "Ge", "Ge", "Ge", "Ge", "Ge", "Ge", "Ge", "Ge", "Ge", "Ge", "Ge", "Ge", "Ge", "Ge", "Ge", "Ge", "Ge", "Ge", "Ge", "Ge", "Ge", "Ge", "Ge", "Ge", "Ge", "Ge", "Ge", "Ge", "Ge", "Ge", "Si", "Ge", "Ge", "Ge", "Ge", "Ge", "Si", "Ge", "Si", "Ge", "Si", "Ge", "Ge", "Ge", "Ge", "Ge", "Si", "Si", "Si", "Ge", "Ge", "Ge", "Ge", "Si", "Si", "Ge", "Ge", "Si", "Ge", "Si", "Ge", "Si", "Si", "Ge", "Ge", "Ge", "Si", "Ge", "Si", "Ge", "Si", "Si", "Si", "Ge", "Si", "Ge", "Ge", "Si"], "positions_A": [[-0.002, -0.002, 0.708], [1.981, 0.001, 2.123], [1.981, 1.98, 3.547], [-0.002, 1.979, 4.97], [0.0, 0.001, 6.4], [1.978, 0.001, 7.828], [1.978, 1.979, 9.254], [0.001, 1.979, 10.68], [0.0, 0.001, 12.105], [1.978, -0.0, 13.531], [1.975, 1.973, 14.962], [0.002, 1.974, 16.4], [-0.007, 3.958, 0.698], [1.982, 3.955, 2.113], [1.978, 5.933, 3.546], [0.001, 5.934, 4.977], [-0.0, 3.955, 6.401], [1.978, 3.956, 7.828], [1.978, 5.935, 9.254], [0.0, 5.935, 10.681], [0.001, 3.957, 12.108], [1.978, 3.958, 13.541], [1.977, 5.942, 14.967], [-0.009, 5.941, 16.388], [3.957, -0.026, 0.693], [5.931, -0.011, 2.126], [5.932, 1.978, 3.542], [3.957, 1.979, 4.975], [3.956, 0.0, 6.402], [5.935, 0.0, 7.827], [5.935, 1.979, 9.255], [3.956, 1.979, 10.68], [3.957, 0.001, 12.106], [5.936, 0.003, 13.531], [5.939, 1.978, 14.963], [3.956, 1.974, 16.388], [3.962, 3.982, 0.683], [5.931, 3.967, 2.124], [5.935, 5.935, 3.558], [3.954, 5.934, 4.978], [3.956, 3.956, 6.403], [5.935, 3.957, 7.828], [5.935, 5.935, 9.254], [3.956, 5.935, 10.681], [3.956, 3.956, 12.109], [5.936, 3.955, 13.532], [5.938, 5.936, 14.95], [3.967, 5.941, 16.386], [7.891, -0.006, 17.774], [1.983, 7.882, 19.119], [1.979, 1.985, 20.502], [7.879, 1.979, 21.883], [0.005, 0.004, 23.31], [1.993, 0.028, 24.724], [2.01, 1.976, 26.12], [0.024, 1.98, 27.487], [0.0, 3.965, 17.748], [1.983, 3.99, 19.106], [2.005, 5.93, 20.526], [0.026, 5.933, 21.893], [7.887, 3.952, 23.328], [1.992, 3.93, 24.723], [2.004, 5.939, 26.128], [7.899, 5.935, 27.512], [3.982, -0.0, 17.765], [5.934, 0.018, 19.111], [5.935, 1.954, 20.471], [3.992, 1.979, 21.874], [3.951, 7.89, 23.269], [5.921, 7.905, 24.699], [5.904, 2.006, 26.089], [3.936, 1.98, 27.484], [3.959, 3.959, 17.738], [5.933, 3.937, 19.107], [5.91, 5.962, 20.505], [3.935, 5.933, 21.884], [3.984, 3.98, 23.287], [5.922, 3.964, 24.698], [5.906, 5.906, 26.097], [3.969, 5.934, 27.507], [7.888, 0.002, 28.87], [1.992, 7.883, 30.195], [1.985, 1.976, 31.589], [7.881, 1.972, 32.963], [0.004, 3.956, 28.86], [1.992, 3.989, 30.205], [2.013, 5.939, 31.611], [0.021, 5.94, 32.96], [3.984, 0.005, 28.82], [5.923, 0.026, 30.195], [5.928, 1.952, 31.567], [3.988, 1.972, 32.974], [3.953, 3.953, 28.809], [5.922, 3.929, 30.196], [5.901, 5.962, 31.581], [3.938, 5.94, 32.973]]}, "run_times": ["r²SCAN+rVV10 relaxation of a strained layer in VASP, 2 runs (4 to 32 atoms): 183 to 1,103 s each on 16 vCPUs (AMD EPYC, Intel Xeon).", "r²SCAN and HSE06 levels of a strained layer in VASP, 2 runs (4 to 32 atoms): 183 to 2,296 s each on 16 vCPUs (AMD EPYC, Intel Xeon).", "r²SCAN levels of a strained layer, without and with spin–orbit coupling, in VASP, 2 runs (4 to 32 atoms): 90 to 654 s each on 16 vCPUs (AMD EPYC, Intel Xeon).", "r²SCAN relaxation of the superlattice in VASP (96 atoms): 575 s on 60 vCPUs (Intel Xeon)."]}